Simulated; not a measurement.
{"formula": "RbPO2F2", "space_group": "Pnma", "property": "electric field gradients and quadrupole couplings", "method": {"name": "r²SCAN", "program": "dft", "known_error": "In our tests on 74 crystals, 83 quadrupole couplings of various elements lay typically 10% from the measured ones, and within 25% four times in five, though small ones can be far off."}, "notes": ["The gradients are for atoms at rest. Vzz is the tensor's principal value of largest size. A coupling is the size of eQVzz/h, for the isotope's tabulated quadrupole moment Q (Stone, IAEA, INDC(NDS)-0833, 2021). A site's number counts its element's sites in the structure's order.", "The remaining notes are on the crystal's structure and ground state.", "The gap in r²SCAN is typically 20 to 30% too narrow, by our tests."], "values": {"sites": {"Rb": {"Vzz_1e21_V_per_m2": 2.27, "asymmetry": 0.16, "Vzz_axis": "along c", "isotope": "87Rb", "quadrupole_coupling_size_MHz": 7.33, "highest_NQR_line_MHz": 3.68}, "P": {"Vzz_1e21_V_per_m2": -10.4, "asymmetry": 0.47}, "O": {"Vzz_1e21_V_per_m2": 7.63, "asymmetry": 0.21, "isotope": "17O", "quadrupole_coupling_size_MHz": 4.72, "highest_NQR_line_MHz": 1.4}, "F1": {"Vzz_1e21_V_per_m2": 16.7, "asymmetry": 0.09}, "F2": {"Vzz_1e21_V_per_m2": 16.9, "asymmetry": 0.11}}}, "structure": {"cell": {"a": 7.932, "b": 6.562, "c": 7.727}, "sites": [["Rb", "4c", 0.1347, 0.25, 0.1415], ["P", "4c", 0.117, 0.25, 0.6836], ["O", "8d", 0.1165, 0.0529, 0.7757], ["F", "4c", 0.2677, 0.25, 0.5506], ["F", "4c", 0.4712, 0.25, 0.955]], "relaxed_in": "r²SCAN", "starting_structure": "a measured one from the Crystallography Open Database"}, "ground_state": {"method": "r²SCAN", "program": "dft", "energy_above_hull_meV_per_atom": 0, "magnetic_order": "none"}, "run_times": {"this_property": ["r²SCAN single point with electric field gradients (24 atoms, 96 k-points): 8 s on 16 vCPUs (AMD EPYC)."]}}